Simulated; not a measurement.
{"formula": "Ca3Pa2MgAs6", "space_group": "C2/m", "property": "Bader charges", "method": {"name": "r²SCAN+rVV10, with Bader's analysis of the density", "program": "our DFT code", "known_error": "In our tests on over 100 crystals, our DFT code's and VASP's mean charges of an element differed by 0.01 e in the median, and by about 0.3 e at most, in perchlorates, where our DFT code's match a calculation with all the electrons."}, "notes": ["A Bader charge is not an oxidation state: in a salt it's usually smaller, and in an alloy it also counts how the atoms share the space.", "Our own script averages the atoms' charges, and gives any maximum of the density on a bond between two like atoms of a non-metal or metalloid to those atoms.", "The values leave out spin–orbit coupling.", "The remaining notes are on the crystal's structure and ground state.", "Few compounds of Pa have been made, so a missing competing phase is likelier than usual.", "The gap in r²SCAN+rVV10 is typically 20 to 30% too narrow, by our tests."], "structure": {"cell": {"a": 7.15, "b": 12.374, "c": 7.193, "beta": 109.29}, "sites": [["Ca", "2a", 0, 0, 0], ["Ca", "4g", 0, 0.3358, 0], ["Pa", "4h", 0, 0.1672, 0.5], ["Mg", "2d", 0, 0.5, 0.5], ["As", "4i", 0.2374, 0, 0.7318], ["As", "8j", 0.2469, 0.3302, 0.731]], "relaxed_in": "r²SCAN+rVV10", "starting_structure": "a calculated one from the Alexandria database"}, "values": {"mean_charges_e": {"Ca": 1.44, "Pa": 1.93, "Mg": 1.65, "As": -1.64}, "mean_basin_volumes_Å3": {"Ca": 14.1, "Pa": 20.9, "Mg": 6.9, "As": 34.9}}, "ground_state": {"method": "r²SCAN+rVV10", "program": "our DFT code", "energy_above_hull_meV_per_atom": 34, "magnetic_order": "none"}, "run_times": {"this_property": ["Our DFT code, r²SCAN+rVV10 single point with Bader charges (12 atoms, 135 k-points): 41 s on 16 vCPUs (Intel Xeon)."]}}